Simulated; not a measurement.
{"formula": "NaCrP2O7", "space_group": "P2_1/c", "property": "magnetic ground state among collinear orders", "method": {"name": "r²SCAN+U (U = 1 eV on Cr)", "program": "dft", "known_error": "On oxides and halides with a U in our tests, it told rightly whether a magnet has a net moment or is an antiferromagnet in 158 of 184, missed measured ordered moments by 0.3 μB on average, and gave an order to 10 of 11 that really have none. Its competing phases and elements may have used one too. Put on one zero, their energies agreed within 0.13 meV per atom in nine of ten, but about one magnetic run in fifty ended in another state."}, "notes": ["The moments are spins alone, and a site's is that within a sphere whose radius is about 0.4 of its atom's shortest bond.", "In our tests on oxides, the gap in r²SCAN with a U missed measured ones by 0.5 eV on average, and was about as often too wide as too narrow."], "caution": "Some of these results are doubtful; see the notes after them.", "structure": {"cell": {"a": 7.301, "b": 7.819, "c": 9.499, "beta": 111.74}, "sites": [["Na", "4e", 0.2095, 0.0223, 0.2063], ["Cr", "4e", 0.2412, 0.007, 0.7526], ["P", "4e", 0.1725, 0.7109, 0.9558], ["P", "4e", 0.4253, 0.2457, 0.0444], ["O", "4e", 0.0321, 0.5847, 0.8499], ["O", "4e", 0.1379, 0.6038, 0.4007], ["O", "4e", 0.191, 0.7029, 0.1202], ["O", "4e", 0.3087, 0.2156, 0.8772], ["O", "4e", 0.3145, 0.1334, 0.6064], ["O", "4e", 0.3772, 0.6525, 0.9414], ["O", "4e", 0.4877, 0.0823, 0.1378]], "relaxed_in": "r²SCAN+U (U = 1 eV on Cr)", "starting_structure": "a calculated one from the Materials Project"}, "values": {"magnetic_order": "antiferromagnetic", "kind_of_order_is_decided_in_this_method": false, "net_moment_μB_per_formula_unit": 0.0, "site_moments_μB": {"Cr": [2.41, -2.41]}, "list_of_orders": [{"order": "the ground state's order (spins opposed in none of the Cr–Cr pairs at 4.79 Å, none at 4.82 Å and all at 5.25 Å)", "energy_meV_per_magnetic_atom": -0.7}, {"order": "spins opposed in all of the Cr–Cr pairs at 4.79 Å, none at 4.82 Å and half at 5.25 Å", "energy_meV_per_magnetic_atom": -0.6}, {"order": "spins opposed in all of the Cr–Cr pairs at 4.79 Å, none at 4.82 Å and none at 5.25 Å", "energy_meV_per_magnetic_atom": -0.6}, {"order": "spins opposed in all of the Cr–Cr pairs at 4.79 Å, none at 4.82 Å and all at 5.25 Å", "energy_meV_per_magnetic_atom": -0.6}, {"order": "parallel spins", "energy_meV_per_magnetic_atom": 0}]}, "ground_state": {"method": "r²SCAN+U", "program": "dft", "energy_above_hull_meV_per_atom": 0}, "notes_on_the_results": {"notes": ["By their coarse meshes of k-points, the list's energies can be several meV off.", "The lowest orders that were compared lie within 1 meV per magnetic atom of each other, so in this method the crystal would order only below about 10 K, if at all, unless other pairs of spins couple more strongly.", "The magnetic order is undecided, since the lowest states are too close to rank with confidence. One of them has a net moment of 1.5 μB per formula unit, and the values are for another. Spins are parallel out to 4.82 Å, and opposed in all of the Cr–Cr pairs at 5.25 Å and in all at 5.45 Å. The spins form alternating (010) layers, 3.9 Å apart.", "This is the lowest state found from 14 collinear starts. The list's distances and energies, per Cr, are from rougher runs with fewer k-points, on the structure relaxed from parallel spins. With the full k-points, and relaxed only where that promised a gain, this state lies 0.7 meV per Cr below parallel spins. Relaxing this order promised next to no gain, so its structure is the one to which the parallel start relaxed. The gap depends on the order: in r²SCAN+U and on the same k-points, another state, with a net moment of 1.5 μB per formula unit, has a gap that is 0.33 eV narrower. In the rougher runs, an opposed order at −0.6 meV per Cr has a gap in r²SCAN+U that is 0.50 eV wider than parallel spins'. The list leaves out further states, from −0.5 up."]}}